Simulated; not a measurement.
{"formula": "Fe2VS3", "space_group": "P2_1/m", "property": "altermagnetism and spin splitting", "method": {"name": "r²SCAN+rVV10", "program": "dft", "known_error": "Its classing of a given order agreed with a second analysis for all 137 antiferromagnets in our tests, so it is as sure as the calculated order and structure."}, "notes": ["In the calculated order, spins are parallel out to 2.39 Å, and opposed in all of the Fe2–V pairs at 2.64 Å and in all of the Fe1–V pairs at 2.69 Å. An element's sites are numbered as they come in the structure. The real crystal's pattern can be another.", "The remaining notes are on the crystal's structure and ground state.", "r²SCAN's large moments can open a gap in a chalcogenide or pnictide of Fe, Co or Ni that is really a metal, as FeSe is, though a real gap may also be over twice as wide.", "r²SCAN+rVV10 can choose the wrong magnetic order, or give one to a crystal that really has none.", "r²SCAN puts the magnetic metals Cr, Fe and Co too low in energy beside many of their compounds, so this crystal's energy above the hull may be too high."], "structure": {"cell": {"a": 6.791, "b": 3.439, "c": 9.193, "beta": 97.53}, "sites": [["Fe", "2e", 0.063, 0.25, 0.4284], ["Fe", "2e", 0.6236, 0.25, 0.0847], ["V", "2e", 0.2306, 0.25, 0.7107], ["S", "2e", 0.5599, 0.25, 0.8334], ["S", "2e", 0.7172, 0.25, 0.4771], ["S", "2e", 0.9455, 0.25, 0.1781]], "relaxed_in": "r²SCAN+rVV10", "starting_structure": "a guess, made by putting other elements into a known structure and scaling its cell"}, "values": {"is_altermagnet": false, "largest_spin_moment_within_a_sphere_μB": 2.94}, "ground_state": {"method": "r²SCAN+rVV10", "program": "dft", "energy_above_hull_meV_per_atom": 78, "magnetic_order": "antiferromagnetic"}, "notes_on_the_results": {"notes": ["It isn't an altermagnet, since a translation takes one spin's atoms to the other's, which makes the two spins' bands the same at every k-point. None of the orders that were searched is one."]}}